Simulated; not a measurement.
{"series": "on amorphous SiO₂ with 4.1 OH per nm²: first M(NMe₂)₃ binds at O–H and loses NMe₂ as HNMe₂; and in this step the grafted group loses NMe₂ as HNMe₂ to another O–H", "what_changes": "the central atom M", "about": "These values are gathered from the members' own records, and the series may have further members that aren't given here. A pair of members is compared in the methods that have both. The methods disagree on it if two put it in opposite orders, each by more than any stated margin, and it's otherwise too close to tell if one is within that margin. Signs are counted likewise. A percentage is null where the mean size is within the margin. Agreement between methods doesn't show that they're right.", "quantities": [{"quantity": "the barrier from the lowest earlier minimum on the surface to the saddle, in eV", "methods_and_checks": [{"for": ["Al", "In"], "about": "Plane-wave PAW DFT on slabs in VASP 6.6.1, with no zero-point terms. A learned potential proposed the structures, r²SCAN+rVV10 converged them, and any other method is a single point on those. This sort of step missed our check against measurements. Against 4 measured apparent activation energies, of silanes with silica's OH and of water with Al–CH₃, with zero-point terms added, r²SCAN+rVV10 was off by 0.27 eV on average (31% of their mean size), and too low in 2. On the same structures the error was 0.26 eV (30%) in HSE06-D3(BJ), 0.28 eV (33%) in rev-vdW-DF2, 0.48 eV (56%) in RPBE. Of 5 differences over 0.3 eV between those cases, r²SCAN+rVV10 had the right sign in 3, and was off by 0.45 eV (55%) on average. One reference was measured in supercritical CO₂, and one is our slope through two measured rates. No barrier of a metal precursor, or on a nitride, was checked. As a rough test of energies, one molecule's ligand exchanges in r²SCAN+rVV10 released this share of a whole cycle's measured heat, which includes the film's condensation: 72% for Al₂O₃. These checks, and any counts of repeated searches, are from calculations in our DFT code, another code. On our DFT code's structures for 81 cases, VASP's barriers and energies differed from that code's by a mean 0.016 eV in r²SCAN+rVV10 (1.4% of their mean size), by 0.009 eV or less in HSE06-D3(BJ) and RPBE (under 1%), and by 0.031 eV in rev-vdW-DF2 (3%). In the 38 quickest of 64 cases that were repeated whole, r²SCAN+rVV10's values differed by a median 0.013 eV (1%). But three of those searches ended with another path or site, and had values up to fourfold, or 1.5 eV, apart. RPBE has no dispersion term, so can put a state that dispersion binds, as it does a large adsorbed molecule, far too high. The methods' agreement is therefore also counted without it."}, {"for": ["As", "B", "Ga", "P"], "about": "Plane-wave PAW DFT on slabs in VASP 6.6.1, with no zero-point terms. A learned potential proposed the structures, r²SCAN+rVV10 converged them, and any other method is a single point on those. This sort of step missed our check against measurements. Against 4 measured apparent activation energies, of silanes with silica's OH and of water with Al–CH₃, with zero-point terms added, r²SCAN+rVV10 was off by 0.27 eV on average (31% of their mean size), and too low in 2. On the same structures the error was 0.26 eV (30%) in HSE06-D3(BJ), 0.28 eV (33%) in rev-vdW-DF2, 0.48 eV (56%) in RPBE. Of 5 differences over 0.3 eV between those cases, r²SCAN+rVV10 had the right sign in 3, and was off by 0.45 eV (55%) on average. One reference was measured in supercritical CO₂, and one is our slope through two measured rates. No barrier of a metal precursor, or on a nitride, was checked. As a rough test of energies, one molecule's ligand exchanges in r²SCAN+rVV10 released this share of a whole cycle's measured heat, which includes the film's condensation: 72% for Al₂O₃. These checks, and any counts of repeated searches, are from calculations in our DFT code, another code. On our DFT code's structures for 81 cases, VASP's barriers and energies differed from that code's by a mean 0.016 eV in r²SCAN+rVV10 (1.4% of their mean size), by 0.009 eV or less in HSE06-D3(BJ) and RPBE (under 1%), and by 0.031 eV in rev-vdW-DF2 (3%). In the 38 quickest of 64 cases that were repeated whole, r²SCAN+rVV10's values differed by a median 0.013 eV (1%). But three of those searches ended with another path or site, and had values up to fourfold, or 1.5 eV, apart. RPBE has no dispersion term, so can put a state that dispersion binds, as it does a large adsorbed molecule, far too high. The methods' agreement is therefore also counted without it. A value “on a cluster” is a hybrid's on the slab, corrected to the named method on a cluster that is cut from it, and so isn't independent of that hybrid's."}], "members": [{"member": "Al", "note": "Its own record lists a doubt. Its step draws two distant sites together, and its energies may be far lower at a closer pair. Its first exchange was kept to paired silanols, and so may be at another site than that exchange's own record has. Its largest rise ends at a product far above its lowest. It lies at whichever site of one amorphous patch its own search chose, so a difference from another member can be that of their sites.", "r²SCAN+rVV10": 0.2, "HSE06-D3(BJ)": 0.24, "rev-vdW-DF2": 0.17, "RPBE": 0.37}, {"member": "As", "note": "Only a part of the step has a saddle."}, {"member": "B", "note": "Its first exchange was kept to paired silanols, and so may be at another site than that exchange's own record has. It lies at whichever site of one amorphous patch its own search chose, so a difference from another member can be that of their sites.", "r²SCAN+rVV10": 0.57, "CCSD(T) on a cluster": 0.64, "HSE06-D3(BJ)": 0.68, "rev-vdW-DF2": 0.56, "RPBE": 0.73, "ωB97M-V on a cluster": 0.61}, {"member": "Ga", "note": "Its own record lists a doubt. It counts from a metastable form of the surface, which other members may not. Its first exchange was kept to paired silanols, and so may be at another site than that exchange's own record has. Its largest rise ends at a product far above its lowest. It lies at whichever site of one amorphous patch its own search chose, so a difference from another member can be that of their sites.", "r²SCAN+rVV10": 0.01, "HSE06-D3(BJ)": 0.02, "rev-vdW-DF2": 0.0, "RPBE": 0.04, "ωB97M-V on a cluster": 0.05}, {"member": "In", "note": "No saddle was found, and the barrier is unknown."}, {"member": "P", "note": "Its own record lists a doubt. Its first exchange was kept to paired silanols, and so may be at another site than that exchange's own record has. It lies at whichever site of one amorphous patch its own search chose, so a difference from another member can be that of their sites.", "r²SCAN+rVV10": 1.19, "CCSD(T) on a cluster": 1.39, "HSE06-D3(BJ)": 1.36, "rev-vdW-DF2": 1.02, "RPBE": 0.97, "ωB97M-V on a cluster": 1.31}], "agreement": {"margin": 0.03, "all methods but RPBE and CCSD(T) on a cluster and ωB97M-V on a cluster": {"on_each_member's_sign": {"agree": 3, "disagree": 0, "too_close_to_tell": 1}, "on_each_pair's_order": {"agree": 6, "disagree": 0}}, "all methods": {"on_each_member's_sign": {"agree": 3, "disagree": 0, "too_close_to_tell": 1}, "on_each_pair's_order": {"agree": 6, "disagree": 0}}, "HSE06-D3(BJ) against r²SCAN+rVV10": {"on_each_member's_sign": {"agree": 3, "disagree": 0, "too_close_to_tell": 1}, "on_each_pair's_order": {"agree": 6, "disagree": 0}, "mean_difference": 0.0825, "mean_absolute_difference_as_percent_of_the_mean_size": 16.8, "mean_absolute_difference_in_changes_between_members_as_percent_of_their_mean_size": 14.1}, "rev-vdW-DF2 against r²SCAN+rVV10": {"on_each_member's_sign": {"agree": 3, "disagree": 0, "too_close_to_tell": 1}, "on_each_pair's_order": {"agree": 6, "disagree": 0}, "mean_difference": -0.055, "mean_absolute_difference_as_percent_of_the_mean_size": 11.2, "mean_absolute_difference_in_changes_between_members_as_percent_of_their_mean_size": 12.8}, "RPBE against r²SCAN+rVV10": {"on_each_member's_sign": {"agree": 3, "disagree": 0, "too_close_to_tell": 1}, "on_each_pair's_order": {"agree": 6, "disagree": 0}, "mean_difference": 0.035, "mean_absolute_difference_as_percent_of_the_mean_size": 29.4, "mean_absolute_difference_in_changes_between_members_as_percent_of_their_mean_size": 33.2}, "ωB97M-V on a cluster against r²SCAN+rVV10": {"on_each_member's_sign": {"agree": 2, "disagree": 0, "too_close_to_tell": 1}, "on_each_pair's_order": {"agree": 3, "disagree": 0}, "mean_difference": 0.0667, "mean_absolute_difference_as_percent_of_the_mean_size": 11.3, "mean_absolute_difference_in_changes_between_members_as_percent_of_their_mean_size": 6.8}, "CCSD(T) on a cluster against r²SCAN+rVV10": {"on_each_member's_sign": {"agree": 2, "disagree": 0}, "on_each_pair's_order": {"agree": 1, "disagree": 0}, "mean_difference": 0.135, "mean_absolute_difference_as_percent_of_the_mean_size": 15.3, "mean_absolute_difference_in_changes_between_members_as_percent_of_their_mean_size": 21.0}}}, {"quantity": "the largest rise on the whole way from the reactants to the products, any desorption included, in eV", "methods_and_checks": [{"for": ["Al", "In"], "about": "Plane-wave PAW DFT on slabs in VASP 6.6.1, with no zero-point terms. A learned potential proposed the structures, r²SCAN+rVV10 converged them, and any other method is a single point on those. This sort of step missed our check against measurements. Against 4 measured apparent activation energies, of silanes with silica's OH and of water with Al–CH₃, with zero-point terms added, r²SCAN+rVV10 was off by 0.27 eV on average (31% of their mean size), and too low in 2. On the same structures the error was 0.26 eV (30%) in HSE06-D3(BJ), 0.28 eV (33%) in rev-vdW-DF2, 0.48 eV (56%) in RPBE. Of 5 differences over 0.3 eV between those cases, r²SCAN+rVV10 had the right sign in 3, and was off by 0.45 eV (55%) on average. One reference was measured in supercritical CO₂, and one is our slope through two measured rates. No barrier of a metal precursor, or on a nitride, was checked. As a rough test of energies, one molecule's ligand exchanges in r²SCAN+rVV10 released this share of a whole cycle's measured heat, which includes the film's condensation: 72% for Al₂O₃. These checks, and any counts of repeated searches, are from calculations in our DFT code, another code. On our DFT code's structures for 81 cases, VASP's barriers and energies differed from that code's by a mean 0.016 eV in r²SCAN+rVV10 (1.4% of their mean size), by 0.009 eV or less in HSE06-D3(BJ) and RPBE (under 1%), and by 0.031 eV in rev-vdW-DF2 (3%). In the 38 quickest of 64 cases that were repeated whole, r²SCAN+rVV10's values differed by a median 0.013 eV (1%). But three of those searches ended with another path or site, and had values up to fourfold, or 1.5 eV, apart. RPBE has no dispersion term, so can put a state that dispersion binds, as it does a large adsorbed molecule, far too high. The methods' agreement is therefore also counted without it."}, {"for": ["As", "B", "Ga", "P"], "about": "Plane-wave PAW DFT on slabs in VASP 6.6.1, with no zero-point terms. A learned potential proposed the structures, r²SCAN+rVV10 converged them, and any other method is a single point on those. This sort of step missed our check against measurements. Against 4 measured apparent activation energies, of silanes with silica's OH and of water with Al–CH₃, with zero-point terms added, r²SCAN+rVV10 was off by 0.27 eV on average (31% of their mean size), and too low in 2. On the same structures the error was 0.26 eV (30%) in HSE06-D3(BJ), 0.28 eV (33%) in rev-vdW-DF2, 0.48 eV (56%) in RPBE. Of 5 differences over 0.3 eV between those cases, r²SCAN+rVV10 had the right sign in 3, and was off by 0.45 eV (55%) on average. One reference was measured in supercritical CO₂, and one is our slope through two measured rates. No barrier of a metal precursor, or on a nitride, was checked. As a rough test of energies, one molecule's ligand exchanges in r²SCAN+rVV10 released this share of a whole cycle's measured heat, which includes the film's condensation: 72% for Al₂O₃. These checks, and any counts of repeated searches, are from calculations in our DFT code, another code. On our DFT code's structures for 81 cases, VASP's barriers and energies differed from that code's by a mean 0.016 eV in r²SCAN+rVV10 (1.4% of their mean size), by 0.009 eV or less in HSE06-D3(BJ) and RPBE (under 1%), and by 0.031 eV in rev-vdW-DF2 (3%). In the 38 quickest of 64 cases that were repeated whole, r²SCAN+rVV10's values differed by a median 0.013 eV (1%). But three of those searches ended with another path or site, and had values up to fourfold, or 1.5 eV, apart. RPBE has no dispersion term, so can put a state that dispersion binds, as it does a large adsorbed molecule, far too high. The methods' agreement is therefore also counted without it. A value “on a cluster” is a hybrid's on the slab, corrected to the named method on a cluster that is cut from it, and so isn't independent of that hybrid's."}], "members": [{"member": "Al", "note": "Its own record lists a doubt. Its step draws two distant sites together, and its energies may be far lower at a closer pair. Its first exchange was kept to paired silanols, and so may be at another site than that exchange's own record has. Its largest rise ends at a product far above its lowest. It lies at whichever site of one amorphous patch its own search chose, so a difference from another member can be that of their sites.", "r²SCAN+rVV10": 1.89, "HSE06-D3(BJ)": 1.86, "rev-vdW-DF2": 1.69, "RPBE": 1.1}, {"member": "As", "note": "Its value was withheld."}, {"member": "B", "note": "Its first exchange was kept to paired silanols, and so may be at another site than that exchange's own record has. It lies at whichever site of one amorphous patch its own search chose, so a difference from another member can be that of their sites.", "r²SCAN+rVV10": 0.57, "CCSD(T) on a cluster": 0.64, "HSE06-D3(BJ)": 0.68, "rev-vdW-DF2": 0.56, "RPBE": 0.73, "ωB97M-V on a cluster": 0.61}, {"member": "Ga", "note": "Its own record lists a doubt. It counts from a metastable form of the surface, which other members may not. Its first exchange was kept to paired silanols, and so may be at another site than that exchange's own record has. Its largest rise ends at a product far above its lowest. It lies at whichever site of one amorphous patch its own search chose, so a difference from another member can be that of their sites.", "r²SCAN+rVV10": 2.44, "HSE06-D3(BJ)": 2.41, "rev-vdW-DF2": 2.24, "RPBE": 1.56, "ωB97M-V on a cluster": 2.38}, {"member": "In", "note": "No saddle was found, and the barrier is unknown."}, {"member": "P", "note": "Its own record lists a doubt. Its first exchange was kept to paired silanols, and so may be at another site than that exchange's own record has. It lies at whichever site of one amorphous patch its own search chose, so a difference from another member can be that of their sites.", "r²SCAN+rVV10": 1.19, "CCSD(T) on a cluster": 1.39, "HSE06-D3(BJ)": 1.36, "rev-vdW-DF2": 1.02, "RPBE": 0.97, "ωB97M-V on a cluster": 1.31}], "agreement": {"margin": 0.03, "all methods but RPBE and CCSD(T) on a cluster and ωB97M-V on a cluster": {"on_each_member's_sign": {"agree": 4, "disagree": 0}, "on_each_pair's_order": {"agree": 6, "disagree": 0}}, "all methods": {"on_each_member's_sign": {"agree": 4, "disagree": 0}, "on_each_pair's_order": {"agree": 6, "disagree": 0}}, "HSE06-D3(BJ) against r²SCAN+rVV10": {"on_each_member's_sign": {"agree": 4, "disagree": 0}, "on_each_pair's_order": {"agree": 6, "disagree": 0}, "mean_difference": 0.055, "mean_absolute_difference_as_percent_of_the_mean_size": 5.6, "mean_absolute_difference_in_changes_between_members_as_percent_of_their_mean_size": 11.7}, "rev-vdW-DF2 against r²SCAN+rVV10": {"on_each_member's_sign": {"agree": 4, "disagree": 0}, "on_each_pair's_order": {"agree": 6, "disagree": 0}, "mean_difference": -0.145, "mean_absolute_difference_as_percent_of_the_mean_size": 9.5, "mean_absolute_difference_in_changes_between_members_as_percent_of_their_mean_size": 9.5}, "RPBE against r²SCAN+rVV10": {"on_each_member's_sign": {"agree": 4, "disagree": 0}, "on_each_pair's_order": {"agree": 6, "disagree": 0}, "mean_difference": -0.432, "mean_absolute_difference_as_percent_of_the_mean_size": 33.7, "mean_absolute_difference_in_changes_between_members_as_percent_of_their_mean_size": 58.5}, "ωB97M-V on a cluster against r²SCAN+rVV10": {"on_each_member's_sign": {"agree": 3, "disagree": 0}, "on_each_pair's_order": {"agree": 3, "disagree": 0}, "mean_difference": 0.0333, "mean_absolute_difference_as_percent_of_the_mean_size": 5.2, "mean_absolute_difference_in_changes_between_members_as_percent_of_their_mean_size": 9.6}, "CCSD(T) on a cluster against r²SCAN+rVV10": {"on_each_member's_sign": {"agree": 2, "disagree": 0}, "on_each_pair's_order": {"agree": 1, "disagree": 0}, "mean_difference": 0.135, "mean_absolute_difference_as_percent_of_the_mean_size": 15.3, "mean_absolute_difference_in_changes_between_members_as_percent_of_their_mean_size": 21.0}}}, {"quantity": "the reaction energy, in eV", "methods_and_checks": [{"for": ["Al", "In"], "about": "Plane-wave PAW DFT on slabs in VASP 6.6.1, with no zero-point terms. A learned potential proposed the structures, r²SCAN+rVV10 converged them, and any other method is a single point on those. This sort of step missed our check against measurements. Against 4 measured apparent activation energies, of silanes with silica's OH and of water with Al–CH₃, with zero-point terms added, r²SCAN+rVV10 was off by 0.27 eV on average (31% of their mean size), and too low in 2. On the same structures the error was 0.26 eV (30%) in HSE06-D3(BJ), 0.28 eV (33%) in rev-vdW-DF2, 0.48 eV (56%) in RPBE. Of 5 differences over 0.3 eV between those cases, r²SCAN+rVV10 had the right sign in 3, and was off by 0.45 eV (55%) on average. One reference was measured in supercritical CO₂, and one is our slope through two measured rates. No barrier of a metal precursor, or on a nitride, was checked. As a rough test of energies, one molecule's ligand exchanges in r²SCAN+rVV10 released this share of a whole cycle's measured heat, which includes the film's condensation: 72% for Al₂O₃. These checks, and any counts of repeated searches, are from calculations in our DFT code, another code. On our DFT code's structures for 81 cases, VASP's barriers and energies differed from that code's by a mean 0.016 eV in r²SCAN+rVV10 (1.4% of their mean size), by 0.009 eV or less in HSE06-D3(BJ) and RPBE (under 1%), and by 0.031 eV in rev-vdW-DF2 (3%). In the 38 quickest of 64 cases that were repeated whole, r²SCAN+rVV10's values differed by a median 0.013 eV (1%). But three of those searches ended with another path or site, and had values up to fourfold, or 1.5 eV, apart. RPBE has no dispersion term, so can put a state that dispersion binds, as it does a large adsorbed molecule, far too high. The methods' agreement is therefore also counted without it."}, {"for": ["As", "B", "Ga", "P"], "about": "Plane-wave PAW DFT on slabs in VASP 6.6.1, with no zero-point terms. A learned potential proposed the structures, r²SCAN+rVV10 converged them, and any other method is a single point on those. This sort of step missed our check against measurements. Against 4 measured apparent activation energies, of silanes with silica's OH and of water with Al–CH₃, with zero-point terms added, r²SCAN+rVV10 was off by 0.27 eV on average (31% of their mean size), and too low in 2. On the same structures the error was 0.26 eV (30%) in HSE06-D3(BJ), 0.28 eV (33%) in rev-vdW-DF2, 0.48 eV (56%) in RPBE. Of 5 differences over 0.3 eV between those cases, r²SCAN+rVV10 had the right sign in 3, and was off by 0.45 eV (55%) on average. One reference was measured in supercritical CO₂, and one is our slope through two measured rates. No barrier of a metal precursor, or on a nitride, was checked. As a rough test of energies, one molecule's ligand exchanges in r²SCAN+rVV10 released this share of a whole cycle's measured heat, which includes the film's condensation: 72% for Al₂O₃. These checks, and any counts of repeated searches, are from calculations in our DFT code, another code. On our DFT code's structures for 81 cases, VASP's barriers and energies differed from that code's by a mean 0.016 eV in r²SCAN+rVV10 (1.4% of their mean size), by 0.009 eV or less in HSE06-D3(BJ) and RPBE (under 1%), and by 0.031 eV in rev-vdW-DF2 (3%). In the 38 quickest of 64 cases that were repeated whole, r²SCAN+rVV10's values differed by a median 0.013 eV (1%). But three of those searches ended with another path or site, and had values up to fourfold, or 1.5 eV, apart. RPBE has no dispersion term, so can put a state that dispersion binds, as it does a large adsorbed molecule, far too high. The methods' agreement is therefore also counted without it. A value “on a cluster” is a hybrid's on the slab, corrected to the named method on a cluster that is cut from it, and so isn't independent of that hybrid's."}], "members": [{"member": "Al", "note": "Its own record lists a doubt. Its step draws two distant sites together, and its energies may be far lower at a closer pair. Its first exchange was kept to paired silanols, and so may be at another site than that exchange's own record has. Its largest rise ends at a product far above its lowest. It lies at whichever site of one amorphous patch its own search chose, so a difference from another member can be that of their sites.", "r²SCAN+rVV10": 0.7, "HSE06-D3(BJ)": 0.59, "rev-vdW-DF2": 0.63, "RPBE": -0.3}, {"member": "As", "note": "Its own record lists a doubt. Its first exchange was kept to paired silanols, and so may be at another site than that exchange's own record has. It lies at whichever site of one amorphous patch its own search chose, so a difference from another member can be that of their sites.", "r²SCAN+rVV10": 0.61, "CCSD(T) on a cluster": 0.57, "HSE06-D3(BJ)": 0.57, "rev-vdW-DF2": 0.61, "RPBE": -0.07, "ωB97M-V on a cluster": 0.51}, {"member": "B", "note": "Its first exchange was kept to paired silanols, and so may be at another site than that exchange's own record has. It lies at whichever site of one amorphous patch its own search chose, so a difference from another member can be that of their sites.", "r²SCAN+rVV10": 0.18, "HSE06-D3(BJ)": 0.19, "rev-vdW-DF2": 0.23, "RPBE": -0.77}, {"member": "Ga", "note": "Its own record lists a doubt. It counts from a metastable form of the surface, which other members may not. Its first exchange was kept to paired silanols, and so may be at another site than that exchange's own record has. Its largest rise ends at a product far above its lowest. It lies at whichever site of one amorphous patch its own search chose, so a difference from another member can be that of their sites.", "r²SCAN+rVV10": 0.56, "HSE06-D3(BJ)": 0.42, "rev-vdW-DF2": 0.46, "RPBE": -0.11}, {"member": "In", "note": "Its own record lists a doubt. Its first exchange was kept to paired silanols, and so may be at another site than that exchange's own record has. It lies at whichever site of one amorphous patch its own search chose, so a difference from another member can be that of their sites.", "r²SCAN+rVV10": 0.36, "HSE06-D3(BJ)": 0.28, "rev-vdW-DF2": 0.33, "RPBE": -0.61}, {"member": "P", "note": "Its own record lists a doubt. Its first exchange was kept to paired silanols, and so may be at another site than that exchange's own record has. It lies at whichever site of one amorphous patch its own search chose, so a difference from another member can be that of their sites.", "r²SCAN+rVV10": 0.47, "CCSD(T) on a cluster": 0.43, "HSE06-D3(BJ)": 0.48, "rev-vdW-DF2": 0.44, "RPBE": -0.13, "ωB97M-V on a cluster": 0.42}], "agreement": {"margin": 0.03, "all methods but RPBE and CCSD(T) on a cluster and ωB97M-V on a cluster": {"on_each_member's_sign": {"agree": 6, "disagree": 0}, "on_each_pair's_order": {"agree": 13, "disagree": 1, "too_close_to_tell": 1}}, "all methods": {"on_each_member's_sign": {"agree": 0, "disagree": 6}, "on_each_pair's_order": {"agree": 11, "disagree": 4}}, "HSE06-D3(BJ) against r²SCAN+rVV10": {"on_each_member's_sign": {"agree": 6, "disagree": 0}, "on_each_pair's_order": {"agree": 13, "disagree": 1, "too_close_to_tell": 1}, "mean_difference": -0.0583, "mean_absolute_difference_as_percent_of_the_mean_size": 13.5, "mean_absolute_difference_in_changes_between_members_as_percent_of_their_mean_size": 33.4}, "rev-vdW-DF2 against r²SCAN+rVV10": {"on_each_member's_sign": {"agree": 6, "disagree": 0}, "on_each_pair's_order": {"agree": 13, "disagree": 0, "too_close_to_tell": 2}, "mean_difference": -0.03, "mean_absolute_difference_as_percent_of_the_mean_size": 9.7, "mean_absolute_difference_in_changes_between_members_as_percent_of_their_mean_size": 27.9}, "RPBE against r²SCAN+rVV10": {"on_each_member's_sign": {"agree": 0, "disagree": 6}, "on_each_pair's_order": {"agree": 11, "disagree": 3, "too_close_to_tell": 1}, "mean_difference": -0.812, "mean_absolute_difference_as_percent_of_the_mean_size": 169.1, "mean_absolute_difference_in_changes_between_members_as_percent_of_their_mean_size": 92.2}, "CCSD(T) on a cluster against r²SCAN+rVV10": {"on_each_member's_sign": {"agree": 2, "disagree": 0}, "on_each_pair's_order": {"agree": 1, "disagree": 0}, "mean_difference": -0.04, "mean_absolute_difference_as_percent_of_the_mean_size": 7.4, "mean_absolute_difference_in_changes_between_members_as_percent_of_their_mean_size": 0.0}, "ωB97M-V on a cluster against r²SCAN+rVV10": {"on_each_member's_sign": {"agree": 2, "disagree": 0}, "on_each_pair's_order": {"agree": 1, "disagree": 0}, "mean_difference": -0.075, "mean_absolute_difference_as_percent_of_the_mean_size": 13.9, "mean_absolute_difference_in_changes_between_members_as_percent_of_their_mean_size": 35.7}}}]}